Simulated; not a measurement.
{"step": "BNB* → BN* + B*", "face": "Mo(321)", "about": "Part of a survey of atoms and small clusters of C, B, Si and P, some with N or O, which a precursor or co-reactant might leave in the thermal atomic layer deposition of Mo on itself. The slab was cut from the crystal at rev-vdW-DF2's lattice (a = 3.149 Å), and is 8.2 Å thick, with its lowest 45% of atoms held. It has narrow (110) terraces, between close-packed steps. In rev-vdW-DF2's tests of this slab with Cl, CO and an adatom, a finer k-mesh than the energies' moved an energy of adsorption by up to 0.02 eV (0.9%), a wider cell (where the site was the same) by 0.010 eV (0.5%), and more held layers by 0.007 eV (0.4%), where the percentages are of those energies' mean size.", "method": "Plane-wave PAW DFT in our DFT code. rev-vdW-DF2 made the structures and vibrations, from starts that learned potentials proposed, and r²SCAN+rVV10, optB88-vdW and RPBE are single points on those structures. optB88-vdW is close kin to rev-vdW-DF2, so their agreement shows little, and RPBE has no dispersion, so it binds large fragments too weakly. A star marks what is adsorbed. Each fragment is alone in its cell on a clean face, where a film that grows is crowded and rough. Energies are electronic, with no zero-point energy unless they say so. The slab is Mo66, with its lowest 30 atoms held, in a cell of 1.11 nm² by 22.5 Å, with a dipole correction. Its k-mesh is 2×2 shifted for structures and 3×3 for energies, which are extrapolated from a Gaussian smearing of 0.2 eV. Each energy had a search for lower electronic states. rev-vdW-DF2's also tested for a magnet, and the other methods have spin only where it found one. Wavenumbers are with the slab held still, so by the reduced mass the stretch of a bond to one of its atoms is too low, by up to about half where that atom is much the lighter. Reactants and products are each at their lowest found, and apart, from runs that aren't among those timed here. Atoms count as bonded within 1.22 times the sum of their covalent radii plus 0.1 Å, and hollows of different stacking aren't told apart.", "search": "The learned potential PET-MAD began 18 scans and 40 guesses with the bonds half made, and refined the lowest, which it also tried at 24 other places. Another learned potential climbed from 32 copies of the lowest tops. DFT tried 2 of the lowest paths, and a lower one may exist. Moves between sites and conformers are taken to be faster than the step. One calculator jumped between all these structures, which is the likely cause of any warning on its trajectory's energy.", "known_errors": ["Against 15 barriers of small molecules on Ru, Rh, Ir and NiAl, derived from measurements (three are those of functionals that match molecular beams, one of them RPBE), the mean absolute error was 0.41 eV (46% of the mean size) in rev-vdW-DF2, 0.50 (55%) in r²SCAN+rVV10, 0.35 (39%) in optB88-vdW and 0.16 (18%) in RPBE. On average rev-vdW-DF2 put the 7 from the gas 0.56 eV (77%) too low, the 5 splittings on the surface 0.29 eV (31%) too low and the 3 recombinations 0.28 eV (22%) too high. In rev-vdW-DF2, 29 differences between them of over 0.2 eV (0.87 on average) were 58% off, and 86% had the right sign. So rev-vdW-DF2 missed our pass mark (0.2 eV and 25%, with differences under 50% off and 85% right in sign). RPBE met it. Trends between faces are barely tested. No measured case had a halogen, a precursor or a large ligand, or was on Mo or a silicide.", "No measured case had B, Si, P, a bare cluster or a C–C scission, and the error in an energy of formation grows with each atom.", "A random 162 steps were searched again on PET-MAD alone, about three times as hard and from another seed. In rev-vdW-DF2 its top was over 0.1 eV lower (about 14% of a typical barrier) in 24, and that much higher in 11. Only 10 of the lower ones were converged saddles that lead to the products, and those were at most 0.5 eV lower.", "As a test of the program alone, VASP made r²SCAN+rVV10 single points on the same structures for 1099 steps of smaller fragments without spin. Its barriers differed from our DFT code's by a mean 0.004 eV (0.6% of their mean size), and by at most 0.03."], "outcome": "The top is a saddle that was converged on DFT's forces, with a negative curvature along its mode. DFT relaxations from its two sides gave the structures before and after it. Those could stop at 0.05 eV/Å, so either may be a shelf and no true minimum.", "top_above_the_reactants_eV": {"rev-vdW-DF2": 0.51, "r²SCAN+rVV10": 0.56, "optB88-vdW": 0.51, "RPBE": 0.51, "range": "0.05 eV, 10% of their mean size (0.05 eV without RPBE)"}, "reaction_energy_eV": {"rev-vdW-DF2": -0.6, "r²SCAN+rVV10": -0.7, "optB88-vdW": -0.65, "RPBE": -0.67, "range": "0.10 eV, 15% of their mean size (0.10 eV without RPBE)", "signs": "agree"}, "rates": {"about": "By transition-state theory, at kT/h over the highest in free energy of the top and the two sides, with no tunnelling, diffusion or count of equivalent paths. Where two fragments meet, a constant is per site, and is to be multiplied by both coverages. The adsorbate's atoms vibrate harmonically on a rigid slab, with imaginary modes and those under 50 cm⁻¹ raised to that, which understates the entropy of what is loosely bound.", "°C": [200, 300, 400], "forward": {"rev-vdW-DF2_zero_point_change_to_the_top_eV": -0.04, "rev-vdW-DF2_prefactor_over_the_top_at_300_°C_per_s": "8.6e+12", "log10_rate_constant_per_s": {"rev-vdW-DF2": [7.8, 8.8, 9.4], "r²SCAN+rVV10": [7.4, 8.4, 9.1], "optB88-vdW": [7.9, 8.8, 9.5], "RPBE": [7.8, 8.7, 9.4], "range": [0.5, 0.4, 0.4], "range_without_RPBE": [0.5, 0.4, 0.4]}}, "backward": {"rev-vdW-DF2_zero_point_change_to_the_top_eV": -0.03, "rev-vdW-DF2_prefactor_over_the_top_at_300_°C_per_s": "8.9e+12", "log10_rate_constant_per_s": {"rev-vdW-DF2": [1.3, 3.4, 4.8], "r²SCAN+rVV10": [-0.2, 2.2, 3.8], "optB88-vdW": [0.9, 3.1, 4.6], "RPBE": [0.6, 2.8, 4.3], "range": [1.5, 1.2, 1.0], "range_without_RPBE": [1.5, 1.2, 1.0]}}}, "in_rev-vdW-DF2": {"apart": {"BNB*": "B to 4 Mo (×2); N to 3 Mo", "B*": "B to 4 Mo", "BN*": "B to 4 Mo; N to 3 Mo"}, "along_the_path": {"before": {"eV_against_the_top_on_the_structures_mesh": -0.49, "parting_N2–B3_Å": 1.44, "bonded": "B to 4 Mo (×2); N to 2 Mo"}, "top": {"eV_against_the_top_on_the_structures_mesh": 0.0, "parting_N2–B3_Å": 2.04, "bonded": "B to 4 Mo (×2); N to 3 Mo"}, "after": {"eV_against_the_top_on_the_structures_mesh": -0.2, "parting_N2–B3_Å": 2.63, "bonded": "B to 4 Mo; N to 3 Mo; B to 5 Mo"}}, "at_the_top": {"bonds_to_the_slab_Å": {"B1–Mo(s)": [2.21, 2.32, 2.41, 2.52], "N2–Mo(s)": [2.07, 2.16, 2.29], "B3–Mo(s)": [2.18, 2.23, 2.35, 2.38]}, "own_bonds_Å": {"B1–N2": 1.41}, "bader_charge_e": -1.76, "bader_charges_e": {"B1": 0.39, "N2": -1.69, "B3": -0.45}, "work_function_eV": {"clean": 4.45, "with_it": 4.58}, "d_band_centre_of_the_bonded_atoms_when_clean_eV": -0.2, "largest_move_of_a_slab_atom_Å": 0.16, "wavenumbers_cm-1": "313i 178 300 361 400 432 451 498 1156", "structure_Å": "B1 0.00 0.00 0.41; N2 0.01 1.41 0.37; B3 -1.95 1.99 0.23; Mo(s) -1.03 0.70 -1.54; Mo(s) 1.03 -1.18 -1.41; Mo(s) 1.89 1.26 -0.67; Mo(s) -1.08 -1.89 0.03; Mo(s) -0.13 3.22 -0.62; Mo(s) -3.06 2.63 -1.53; Mo(s) -2.97 0.02 0.10"}}, "run_times": ["a search for a fragment's poses with the learned potential PET-MAD (69 atoms): 450 s on 16 vCPUs (Intel Xeon).", "a search for a step's saddles with the learned potential PET-MAD (69 atoms): 722 s on 16 vCPUs (Intel Xeon).", "rev-vdW-DF2 search for a saddle and its ends in our DFT code, with the learned potential PET-MAD choosing the steps (69 atoms): 1,420 s on 16 vCPUs (AMD EPYC).", "rev-vdW-DF2 relaxation of a slab in our DFT code (66 atoms): 29 s on 16 vCPUs (AMD EPYC).", "rev-vdW-DF2 single point on a slab in our DFT code, with a search for lower electronic states, 3 runs (66 to 69 atoms): 15 to 623 s each on 16 vCPUs (AMD EPYC, Intel Xeon).", "r²SCAN+rVV10 single point on a slab in our DFT code, with a search for lower electronic states, 2 runs (66 to 69 atoms): 109 to 181 s each on 16 vCPUs (AMD EPYC).", "optB88-vdW single point on a slab in our DFT code, with a search for lower electronic states, 2 runs (66 to 69 atoms): 31 to 73 s each on 16 vCPUs (AMD EPYC).", "RPBE single point on a slab in our DFT code, with a search for lower electronic states, 2 runs (66 to 69 atoms): 29 to 56 s each on 16 vCPUs (AMD EPYC).", "searches for saddles and their ends with a learned potential, and not DFT (69 atoms): 22 s on one shared H100.", "rev-vdW-DF2 force constants of an adsorbate by finite differences in our DFT code (69 atoms): 252 s on 16 vCPUs (AMD EPYC)."]}